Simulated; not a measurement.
{"formula": "CaSc2MoO6", "space_group": "P1", "property": "band gap and magnetic moments under pressure", "method": {"name": "r²SCAN+U (U = 2.7 eV on Mo), from cells of slightly less and more volume with the shape and atoms relaxed, at 0 K", "program": "dft", "known_error": "In our tests of r²SCAN on nine mostly stiff crystals without moments, the gap's dE/d ln V was on average 1.0 eV from the measured one and its dE/dP 7 meV per GPa, though a soft crystal's error per GPa can be many times that, and those tests say nothing of a magnet's slopes."}, "notes": ["The remaining notes are on the crystal's structure and ground state.", "The gap in r²SCAN+U may be too narrow, but a U on Mo or W can also open a gap in a crystal that is really a metal.", "r²SCAN+U can choose the wrong magnetic order, or give one to a crystal that really has none."], "caution": "Some of these results are doubtful; see the notes after them.", "values": {"gap_slope_with_pressure_meV_per_GPa": -4.8, "gap_slope_with_log_volume_eV": 0.79, "least_direct_gap_slope_with_log_volume_eV": 0.72, "log_moment_slope_with_log_volume": 0.15, "hydrostatic_bulk_modulus_GPa": 164}, "structure": {"cell": {"a": 5.402, "b": 5.411, "c": 5.706, "alpha": 90.46, "beta": 117.46, "gamma": 119.41}, "sites": [["Ca", "1a", 0, 0, 0], ["Sc", "1a", 0.5546, 0.2761, 0.827], ["Sc", "1a", 0.5669, 0.7886, 0.3512], ["Mo", "1a", 0.9635, 0.4772, 0.444], ["O", "1a", 0.0735, 0.4322, 0.1578], ["O", "1a", 0.0816, 0.2066, 0.6329], ["O", "1a", 0.4554, 0.8895, 0.6401], ["O", "1a", 0.5085, 0.0829, 0.1515], ["O", "1a", 0.7372, 0.6491, 0.1602], ["O", "1a", 0.7655, 0.5666, 0.6336]], "relaxed_in": "r²SCAN+U (U = 2.7 eV on Mo)", "starting_structure": "a calculated one from the Alexandria database"}, "ground_state": {"method": "r²SCAN+U", "program": "dft", "energy_above_hull_meV_per_atom": 74, "band_gap_eV": 1.8, "magnetic_order": "antiferromagnetic"}, "notes_on_the_results": {"notes": ["With 2% less and more volume (steps of 0.02 in ln V), and the shape and atoms relaxed, in the same magnetic order, the pressure changes by +3.41 and −3.13 GPa, which is a bulk modulus of 164 GPa. Each 1% of volume changes a by 0.25%, b by 0.25% and c by 0.41%, and the angles too.", "The r²SCAN+U gap changes by −16 meV when squeezed and by +15 meV when stretched, so dE/d ln V is 0.79 eV and dE/dP is −4.8 meV per GPa.", "The least direct gap changes by −15 meV when squeezed and by +14 meV when stretched, so its dE/d ln V is 0.72 eV and its dE/dP is −4.4 meV per GPa.", "The integral of the spin density's size, which is 0.22 μB per atom, changes by −0.30% when squeezed and by +0.30% when stretched, so d ln m/d ln V is 0.15.", "A slope of under 1 eV in the volume is within the method's error, so even its sign is unsure."]}, "run_times": {"this_property": ["r²SCAN+U relaxation in a fixed cell, 9 runs (20 atoms, 168 k-points, spin-polarised): from 73 s (4 steps) to 2.3 min (7 steps) on 16 vCPUs (AMD EPYC), summing to 16 min.", "r²SCAN+U single point with band energies, 3 runs (20 atoms, 168 k-points, spin-polarised): from 33 s (bands at 66 k-points) to 65 s (bands at 84 k-points) on 16 vCPUs (AMD EPYC), summing to 2.4 min.", "Together these used 4.9 vCPU-hours."]}}